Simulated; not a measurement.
{"series": "the O 1s line of O that is bonded to two La and one Hf at an interface, from that of the amorphous La₂O₃ there, by the stack", "what_changes": "the stack, and the atom's own place and strain", "about": "These values are gathered from the members' own records, and the series may have further members that aren't given here. A pair of members is compared in the methods that have both. The methods disagree on it if two put it in opposite orders, each by more than any stated margin, and it's otherwise too close to tell if one is within that margin. Signs are counted likewise. A percentage is null where the mean size is within the margin. Agreement between methods doesn't show that they're right.", "quantities": [{"quantity": "its shift, in eV", "methods_and_checks": ["XPS binding energies by ΔSCF in VASP 6.6.1, with plane waves to 420 eV and PAW potentials, in the screened hybrid HSE06, the meta-GGA r²SCAN and the GGA PBEsol, each self-consistent. A binding energy is the total energy with one core electron taken from one atom, less the ground state's, with the atoms held. The valence electrons relax about the hole. The hole is spherical and has no spin, and the other core electrons are frozen, so there are no multiplets, spin–orbit splittings, satellites or widths. The structures were relaxed beforehand in our DFT code's HSE06. The runs have the one k-point (¼, ¼, ¼). The electron leaves the cell, and the hole's periodic images are removed by this study's own solution of Komsa and Pasquarello's model, with the layers' calculated optical permittivities. That leaves a lone hole at its nearest interface, with the thick layer on each side going on for ever, and with any layer of under 8.5 Å between them as it is. No layer has free carriers. Each binding energy is calculated as a difference from the same line in a gas, and put on an absolute scale by the measured O 1s at 539.9 eV in H₂O (as given in Huang, J. Chem. Theory Comput., 20, 7990, 2024). A shift uses no measured value. The valence edge of amorphous La₂O₃ is its bulk's, at the layer's middle in the clean stack, in each functional's own bands, and a crystal's includes spin–orbit coupling. Its distance from this cell's last filled level is our DFT code's, with r²SCAN's for PBEsol. A measurement from the Fermi level is higher by that level's height over the edge. Against measurements, this study's HSE06 values (r²SCAN's at metals) were off on average by 0.32 eV (28.4%) in 55 shifts of atoms at interfaces or defects (with the right sign in 50 of the 51 of 0.3 eV or more), 0.33 eV (12.1%) in 16 shifts between layers (with the right sign in 16 of the 16 of 0.3 eV or more) and 0.42 eV (42% of a typical shift of 1 eV) in 38 lines counted from another element's or from a metal's Fermi level. Our marks are 25% with nine right signs in ten for each of the first two groups, and 0.5 eV for the third. By those, the first misses. Without GeO₂'s values, whose miss led us to change Ge's PAW file, the first group was 0.29 eV (26.6%) off, and the first misses. 49 more measured values have no calculated one. A measured peak's assignment to a bonding is itself often inferred, and some were measured on another shell, as Ga's and Ge's 3d. Of the shifts in the first two groups, O's 12 were 0.50 eV (32.1%) off. As a test of the frozen core, HSE06's shifts between gas molecules were set against all-electron ΔSCF in PySCF: O 1s was, on average over 15 shifts, 0.02 eV (1%) off. Each value is one atom's, in one small model, and atoms of one bonding differ by a few tenths of an eV in a glass. The core is frozen but for the hole."], "members": [{"member": "O202 in a stack of amorphous La₂O₃ on amorphous HfO₂, 0.9 Å into the amorphous HfO₂ from interface 2", "HSE06": 0.72, "r²SCAN": 0.71, "PBEsol": 0.63}, {"member": "O54 in a stack of amorphous La₂O₃ on amorphous HfO₂, 1.5 Å into the amorphous La₂O₃ from interface 2", "HSE06": 0.37, "r²SCAN": 0.36, "PBEsol": 0.3}], "agreement": {"margin": 0.1, "all methods": {"on_each_member's_sign": {"agree": 2, "disagree": 0}, "on_each_pair's_order": {"agree": 1, "disagree": 0}}, "r²SCAN against HSE06": {"on_each_member's_sign": {"agree": 2, "disagree": 0}, "on_each_pair's_order": {"agree": 1, "disagree": 0}, "mean_difference": -0.01, "mean_absolute_difference_as_percent_of_the_mean_size": 1.8, "mean_absolute_difference_in_changes_between_members_as_percent_of_their_mean_size": 0.0}, "PBEsol against HSE06": {"on_each_member's_sign": {"agree": 2, "disagree": 0}, "on_each_pair's_order": {"agree": 1, "disagree": 0}, "mean_difference": -0.08, "mean_absolute_difference_as_percent_of_the_mean_size": 14.7, "mean_absolute_difference_in_changes_between_members_as_percent_of_their_mean_size": 5.7}}}]}